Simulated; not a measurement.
{"formula": "YHfCoAs2", "space_group": "P6_3mc", "property": "elastic stiffness", "method": {"name": "r²SCAN, from the stresses under strains of about 1% with the atoms relaxed, at 0 K", "program": "dft", "known_error": "In our tests of r²SCAN on semiconductors and insulators without moments, the bulk modulus was typically 6% from the measured one (167 crystals), and the shear modulus 4%, mostly too high (57). The strained cells have tetrahedra with Blöchl's correction."}, "notes": ["The constants are the independent ones, in Voigt's notation, with x along a and y in the plane of a and b.", "The first three moduli are a polycrystal's, as Hill's means of Reuss's and Voigt's bounds, and they give the sound speeds and the Debye temperature. The hydrostatic bulk modulus is a single crystal's, in the limit of zero pressure. The minimum conductivity is Cahill's estimate of what vibrations alone would carry in the same solid fully disordered, at high temperature, and isn't the crystal's.", "An elastically stable crystal can still have unstable vibrations.", "The values leave out spin–orbit coupling.", "The remaining notes are on the crystal's structure and ground state.", "r²SCAN puts the magnetic metals Cr, Fe and Co too low in energy beside many of their compounds, so one that has been made can seem unstable, most of all where that element is among its competing phases."], "caution": "The crystal's structure or ground state is in some doubt; see the notes after the results.", "values": {"bulk_modulus_GPa": 121, "shear_modulus_GPa": 73.7, "young_modulus_GPa": 184, "poisson_ratio": 0.25, "elastically_stable": true, "elastic_constants_GPa": {"C11": 234, "C12": 101, "C13": 63.9, "C33": 185, "C44": 81.8}, "density_g_per_cm3": 8.45, "hydrostatic_bulk_modulus_GPa": 120, "bulk_modulus_bounds_GPa": [120, 123], "shear_modulus_bounds_GPa": [73.1, 74.2], "universal_anisotropy_index": 0.1, "bulk_over_shear_modulus": 1.65, "young_moduli_along_x_y_z_GPa": [182, 182, 160], "linear_compressibilities_along_x_y_z_per_TPa": [2.25, 2.25, 3.85], "longitudinal_sound_speed_km_per_s": 5.1, "transverse_sound_speed_km_per_s": 2.95, "mean_sound_speed_km_per_s": 3.28, "debye_temperature_K": 367, "minimum_lattice_thermal_conductivity_W_per_m_K": 0.87}, "structure": {"cell": {"a": 4.037, "c": 13.252}, "sites": [["Y", "2b", "1/3", "2/3", 0], ["Hf", "2b", "1/3", "2/3", 0.2605], ["Co", "2a", 0, 0, 0.1797], ["As", "2a", 0, 0, 0.366], ["As", "2b", "1/3", "2/3", 0.6299]], "relaxed_in": "r²SCAN", "starting_structure": "a calculated one, made by putting other elements into a structure from the Materials Project or the Crystallography Open Database and relaxing it with the learned potential PET-OMat"}, "ground_state": {"method": "r²SCAN", "program": "dft", "energy_above_hull_meV_per_atom": 41, "magnetic_order": "none"}, "notes_on_the_results": {"notes": ["The remaining notes are on the crystal's structure and ground state.", "In r²SCAN, a gap as narrow as this crystal's is often half the real one, or less."]}, "run_times": {"this_property": ["r²SCAN relaxation in a fixed cell for the elastic constants, 4 runs (10 atoms, 1,445 k-points, 4 steps): 28 to 85 s each on 16 vCPUs (AMD EPYC), summing to 3.8 min."]}}